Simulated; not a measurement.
{"property": "energy of a planar fault", "host": "Ge", "host_structure": "hexagonal-diamond", "fault": "I3 (T2) stacking fault on (0 0 0 1)", "series": ["The I3 (T2) stacking fault on (0 0 0 1) in hexagonal-diamond crystals", "Planar faults in hexagonal-diamond Ge"], "definition": "The energy is the excess over the perfect crystal, for each unit of the fault's area. A negative energy means that the faulted crystal lies below the perfect one.", "method": "r²SCAN, with plane waves and PAW, in a periodic cell of 32 atoms with no vacuum, and one fault in its 53 Å. The stacking defines the structure, so none was searched for. The atoms and the cell relaxed along the normal, keeping the threefold symmetry. The plane waves faded out smoothly about a cutoff of 360 eV, with Gaussian smearing of 0.01 eV, and energies are taken to zero width. It was relaxed on 7×7×1 k-points, and its energy is on 12×12×1. The DFT code's search for lower electronic states ran on each final structure, and included magnetic ones. HSE06, PBEsol and LDA repeated it as single points on r²SCAN's structures, at 300, 300 and 300 eV. The structures were scaled by 1.000 for PBEsol and 0.990 for LDA, which brings the pure host to that functional's own volume. HSE06 took the coarser mesh, and its energies add r²SCAN's change from that to the finer one. TASK gave band edges alone. There is no spin–orbit coupling, and no vibration or temperature. Neighbours are listed out to 2.99 Å, or to 1.22 times the nearest one's distance if that is more.", "known_errors": "Against measured intrinsic, I2 and single Shockley faults in 20 semiconductors, the median error was 10% (6 mJ/m²) in r²SCAN, 11% in HSE06, 18% in PBEsol and 29% in LDA. r²SCAN missed by a factor of 1.7 to 4.6 in ZnO, where it was low, and in GaN, InN, BeO, ZnS and ZnSe, where it was high. Other stackings' energies weren't checked. Cells half as long again moved 14 faults' energies by 1.2 mJ/m² (0.5%) on average, and at most by 9 (2.5%).", "fault_energy_mJ_per_m2": {"r2SCAN": -88.6, "HSE06": -79.9, "PBEsol": -81.2, "LDA": -85.1}, "agreement": "The methods agree on the sign. They span 8.7, or 10% of their mean size.", "band_edges": {"about": "These are one-electron levels of the repeated cell, with no exciton. Each shift is from the perfect crystal's edge, aligned by the atoms' potentials midway between faults, and a narrowing over the gap means that the bands overlap. r²SCAN looked for the edges at the crystal's valleys and along lines of the plane's zone, and the other functionals took its best k-points, which are in the cell's first two reciprocal vectors. A share is a level's within 9 Å of a fault's middle, where 38% of the atoms lie. A level that the fault binds weakly or repels depends on the faults' spacing. A shift away from the gap comes from the repetition, and a lone fault has none. Against 12 measured falls of an exciton's energy at stacking faults, HSE06's narrowing had a median error of 23% (0.03 eV). It was within 15% for six of seven faults in 4H-SiC and 78% too large for the (4,1) fault, and 31 to 52% too small in GaN, ZnO and GaAs. Other boundaries' levels weren't checked. Cells half as long again moved five narrowings by 0.02 eV (14%) on average, and more than doubled 3C-SiC's, which is polar.", "HSE06": {"perfect_gap_eV": 0.397, "narrowing_eV": -0.028, "last_filled_level": {"shift_eV": -0.019, "share_near_a_fault": 0.19, "k_in_the_plane": [0.0, 0.0]}, "first_empty_level": {"shift_eV": 0.01, "share_near_a_fault": 0.1, "k_in_the_plane": [0.0, 0.0]}}, "r2SCAN": {"perfect_gap_eV": 0.097, "narrowing_eV": -0.027, "last_filled_level": {"shift_eV": -0.018, "share_near_a_fault": 0.2, "k_in_the_plane": [0.0, 0.0]}, "first_empty_level": {"shift_eV": 0.009, "share_near_a_fault": 0.11, "k_in_the_plane": [0.0, 0.0]}}, "TASK": {"perfect_gap_eV": 0.494, "narrowing_eV": -0.027, "last_filled_level": {"shift_eV": -0.019, "share_near_a_fault": 0.21, "k_in_the_plane": [0.0, 0.0]}, "first_empty_level": {"shift_eV": 0.009, "share_near_a_fault": 0.1, "k_in_the_plane": [0.0, 0.0]}}, "agreement_on_the_narrowing": "The methods agree on the sign. They span 0.001, or 4% of their mean size."}, "at_the_fault_r2SCAN": {"energy_for_each_cell_of_the_plane_meV": -76.5, "area_of_that_cell_ang2": 13.83, "on_the_coarser_mesh_mJ_per_m2": -87.0, "expansion_along_the_normal_ang": -0.052, "before_relaxing_mJ_per_m2": -84.6, "layers_by_cubic_or_hexagonal_stacking": "hhhhhhhchchhhhhh", "nearest_inequivalent_atoms": [{"element": "Ge", "height_ang": -5.34, "stacking": "hexagonal", "neighbours_ang": "3 Ge at 2.451, 1 Ge at 2.473", "bader_charge_e": 0.0}, {"element": "Ge", "height_ang": -4.52, "stacking": "cubic", "neighbours_ang": "4 Ge at 2.451", "bader_charge_e": 0.0}, {"element": "Ge", "height_ang": -2.06, "stacking": "cubic", "neighbours_ang": "4 Ge at 2.451", "bader_charge_e": 0.0}, {"element": "Ge", "height_ang": -1.24, "stacking": "hexagonal", "neighbours_ang": "3 Ge at 2.451, 1 Ge at 2.476", "bader_charge_e": 0.0}]}, "perfect_crystal_r2SCAN": {"space_group": "P6_3/mmc (194)", "unstrained_cell_to_which_the_indices_refer": {"a_ang": 3.997, "b_ang": 3.997, "c_ang": 6.604, "alpha": 90.0, "beta": 90.0, "gamma": 120.0}, "bulk_modulus_at_fixed_shape_and_sites_GPa": 72, "unstrained_gap_eV": 0.1, "atoms": [{"element": "Ge", "neighbours_ang": "3 Ge at 2.453, 1 Ge at 2.470", "bader_charge_e": 0.0}]}, "structure_r2SCAN": {"space_group": "P-6m2 (187)", "cell_ang": [[3.997, 0.0, 0.0], [1.998, 3.461, 0.0], [0.0, 0.0, 52.784]], "atoms_ang": ["Ge 0.000 0.000 0.024", "Ge 0.000 0.000 2.495", "Ge 1.998 1.154 3.326", "Ge 1.998 1.154 5.797", "Ge 0.000 0.000 6.628", "Ge 0.000 0.000 9.099", "Ge 1.998 1.154 9.930", "Ge 1.998 1.154 12.401", "Ge 0.000 0.000 13.232", "Ge 0.000 0.000 15.703", "Ge 1.998 1.154 16.534", "Ge 1.998 1.154 19.004", "Ge 0.000 0.000 19.835", "Ge 0.000 0.000 22.308", "Ge 1.998 1.154 23.135", "Ge 1.998 1.154 25.587", "Ge 3.997 2.307 26.414", "Ge 3.997 2.307 28.889", "Ge 1.998 1.154 29.716", "Ge 1.998 1.154 32.168", "Ge 0.000 0.000 32.995", "Ge 0.000 0.000 35.468", "Ge 1.998 1.154 36.299", "Ge 1.998 1.154 38.769", "Ge 0.000 0.000 39.600", "Ge 0.000 0.000 42.071", "Ge 1.998 1.154 42.902", "Ge 1.998 1.154 45.373", "Ge 0.000 0.000 46.204", "Ge 0.000 0.000 48.675", "Ge 1.998 1.154 49.506", "Ge 1.998 1.154 51.977"]}, "run_times": ["r²SCAN relaxation of the perfect crystal, in the DFT code (4 atoms): 14 s on 8 vCPUs (AMD EPYC).", "r²SCAN relaxation of a fault, with single points of it and of the perfect crystal, in the DFT code (32 atoms): 183 s on 16 vCPUs (Intel Xeon 6975P-C).", "HSE06 single points on r²SCAN's structures, in the DFT code (32 atoms): 1,033 s on 16 vCPUs (Intel Xeon Platinum 8259CL).", "PBEsol search for the perfect crystal's volume, in the DFT code (4 atoms): 8 s on 8 vCPUs (Intel Xeon).", "PBEsol single points on r²SCAN's structures, in the DFT code (32 atoms): 67 s on 16 vCPUs (Intel Xeon 6975P-C).", "LDA search for the perfect crystal's volume, in the DFT code (4 atoms): 8 s on 8 vCPUs (Intel Xeon).", "LDA single points on r²SCAN's structures, in the DFT code (32 atoms): 60 s on 16 vCPUs (Intel Xeon 6975P-C).", "TASK single points on r²SCAN's structures, in the DFT code (32 atoms): 248 s on 16 vCPUs (Intel Xeon 6975P-C)."]}